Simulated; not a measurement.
{"what": "the Al 2p, N 1s and Si 2p XPS lines at a defect", "defect": "a dangling bond on Si, backed by three N", "passivant": "Al in place of the Si", "place": "2.0 Å into the amorphous Si₃N₄ from interface 1, Si₃N₄ under SiO₂", "stack": "SiO₂ on Si₃N₄", "series": ["XPS lines: one dangling bond's passivants (at H95, a dangling bond on Si, backed by three N) in a stack of SiO₂ on Si₃N₄, by the passivant"], "model": "The clean cell has 264 atoms and is 11.3 × 11.3 Å in the plane. It repeats 14 Å of amorphous Si₃N₄ and 12 Å of amorphous SiO₂, with no vacuum. The two glasses are one small, fully bonded network, of about 2.8 g/cm³ in the nitride and 2.3 in the oxide. 7% of the nitride's atoms are H, which its band edges and permittivity leave out. The cell is one of 48 networks that were annealed by switching bonds under a model of springs, with 11 H atoms on chosen sorts of site. The learned potential PET-MAD relaxed the lowest, and r²SCAN chose among eight for a low energy, a clean gap and a usual density. The cell was aged until 47 anneals and pushes with PET-MAD proposed nothing that r²SCAN put 0.01 eV lower. r²SCAN then relaxed its atoms and its period. A real interface has many local structures, and this is only one.", "method": "XPS binding energies by ΔSCF in VASP 6.6.1, with plane waves to 420 eV and PAW potentials, in the screened hybrid HSE06, the meta-GGA r²SCAN and the GGA PBEsol, each self-consistent. A binding energy is the total energy with one core electron taken from one atom, less the ground state's, with the atoms held. The valence electrons relax about the hole. The hole is spherical and has no spin, and the other core electrons are frozen, so there are no multiplets, spin–orbit splittings, satellites or widths. The structures were relaxed beforehand in our DFT code's HSE06. The runs have the one k-point (¼, ¼, ¼). The electron leaves the cell, and the hole's periodic images are removed by this study's own solution of Komsa and Pasquarello's model, with the layers' calculated optical permittivities. That leaves a lone hole at its nearest interface, with the thick layer on each side going on for ever, and with any layer of under 8.5 Å between them as it is. No layer has free carriers. The defect has the lowest form that a search found near its site, from starts that were built by rule or proposed by learned potentials. It's named as it was built, and its bonds show what it became. Only a few of the added and near atoms have a hole. Most near ones were picked for a bond to an added atom or for the largest change of their potential in our DFT code, so they aren't typical. Each charge has the spin that a search for lower electronic states found in our DFT code, and keeps it with the hole. Of the charges that stayed at the defect, those given are up to three that HSE06 has lowest as the Fermi level crosses the gap of amorphous Si₃N₄, with the one at its top, and the neutral one of a bare O vacancy. None under −4 was tried, and those over +4 only for some impurities and added protons. The defect's own images are removed by that model too, with static permittivities, and its cell is lined up with the clean stack at the far atoms. The PAW files are Al_GW, H, N, O and Si_GW. VASP's warning from BRMIX comes once, as a charged cell's run starts from neutral atoms' densities, and is harmless there. Where mixing didn't settle, a run went on by direct minimisation, and any error from FEXCP is that first try's.", "known_errors": "Against measurements, this study's HSE06 values (r²SCAN's at metals) were off on average by 0.32 eV (28.4%) in 55 shifts of atoms at interfaces or defects (with the right sign in 50 of the 51 of 0.3 eV or more), 0.33 eV (12.1%) in 16 shifts between layers (with the right sign in 16 of the 16 of 0.3 eV or more) and 0.42 eV (42% of a typical shift of 1 eV) in 38 lines counted from another element's or from a metal's Fermi level. Our marks are 25% with nine right signs in ten for each of the first two groups, and 0.5 eV for the third. By those, the first misses. Without GeO₂'s values, whose miss led us to change Ge's PAW file, the first group was 0.29 eV (26.6%) off, and the first misses. 49 more measured values have no calculated one. A measured peak's assignment to a bonding is itself often inferred, and some were measured on another shell, as Ga's and Ge's 3d. Of the shifts in the first two groups, Si's 36 were 0.20 eV (10.8%) off. As a test of the frozen core, HSE06's shifts between gas molecules were set against all-electron ΔSCF in PySCF: Al 2p was, on average over 2 shifts, 0.15 eV (12%) off; N 1s was, on average over 5 shifts, 0.07 eV (2%) off; Si 2p was, on average over 5 shifts, 0.26 eV (12%) too large. In r²SCAN, a cell of twice the area moved six shifts in three clean stacks by up to 0.04 eV (4% of a shift of 1 eV), and a 4 × 4 mesh of k-points by up to 0.01. A shift between two layers includes this model's interface dipole. Its error can only be judged from the band offsets, which have the functional's own error too. In our DFT code's HSE06 its barrier for holes from amorphous Si₃N₄ into amorphous SiO₂, as a mean over its interfaces, is 0.28 eV (11%) under one laboratory's measurement. Over this study's defects the size checks average 0.02, 0.03 and 0.07 eV at charges 0, ±1 and ±2 (about 9, 3 and 6% of the initial-state changes), though far-reaching forms have none. At ±3 and ±4, where few have one, the correction for the defect's images averages 0.4 eV (25%). No higher charge has one, so those are the least sure. ", "notes": ["With the defect in charge +2, the defect has rebonded, and left the site at which it was built; some of its carriers may lie in one of the stack's own traps, and not on the defect; Al265 lies 2.0 Å from the site of Si94, on which it was put.", "With the defect in charge −3, some of its carriers may lie in one of the stack's own traps, and not on the defect.", "In HSE06, r²SCAN and PBEsol the hole on Al265 in charge −3 moves the unpaired electrons among the defect's atoms, which is counted in its screening, though sudden photoemission need not do that.", "An unpaired electron splits the lines of the atoms that it lies on, and the values are of the mean.", "A hole and its periodic images can pull an empty level under the filled ones, and the lowest state then has electrons in that level, which sudden photoemission need not put there. Where that happened or was likely, or the run didn't settle, the value is instead that of the state which direct minimisation reaches from the ground state's orbitals, with no empty bands, of which VASP warns. That is so in r²SCAN for Si188 in charge +2.", "No value is given where the hole pulls an empty level under the filled ones, and draws electrons into it, which sudden photoemission need not do. That is so in PBEsol for Si188 in charge +2 and Al265 in charge 0, and in HSE06, r²SCAN and PBEsol for Si188 in charge −1."], "conventions": "A shift is positive where the binding energy is higher, and counts from a layer's mean line in the clean stack: N 1s and Si 2p from that of the amorphous Si₃N₄. A mean line is that of the layer's regular inner atoms, with their mean initial state and the mean screening of up to three of them. A shift's initial-state part is that of the core's Kohn–Sham level in the ground state, and its final-state part is the rest, which comes from how the hole is screened. Each binding energy is calculated as a difference from the same line in a gas, and put on an absolute scale by the measured Al 2p at 79.33 eV in Al(C₅H₇O₂)₃ (as given in Schaaf, Lawrence Berkeley Laboratory preprint LBL-4176, 1975, on an old scale that is probably about 0.2 eV low), N 1s at 405.56 eV in NH₃ (as given in Huang, J. Chem. Theory Comput., 20, 7990, 2024) and Si 2p at 107.3 eV in SiH₄ (as given in Ozaki, arXiv:1607.05544, 2016). A shift uses no measured value. The valence edge of amorphous Si₃N₄ is its bulk's, at the layer's middle in the clean stack, in each functional's own bands, and a crystal's includes spin–orbit coupling. Its distance from this cell's last filled level is our DFT code's, with r²SCAN's for PBEsol. A measurement from the Fermi level is higher by that level's height over the edge. An IAO charge is an atom's charge in our DFT code's intrinsic atomic orbitals, in HSE06, without the hole. Atoms keep their numbers in the clean stack. A depth counts from the plane that divides two layers, which an interface's own atoms can lie on either side of. Both interfaces are Si₃N₄ under SiO₂. Added atoms follow the last. A change is an atom's binding energy with the defect, less its own in the clean stack. Places in Å count from the defect's centre, with z across the layers. In the model of the images the defect is three Gaussian charges of either sign, at that centre and 4 Å above and below it, which add up to its own and are fitted to the far atoms' levels.", "mean_lines_of_the_clean_stack": [{"line": "Si 2p", "layer": "amorphous Si₃N₄", "inner_atoms": 32, "of_which_a_hole_counts_in_the_mean": 3, "shift_eV": "the zero", "Si 2p binding energy from the valence edge of amorphous Si₃N₄, eV": {"HSE06": 100.42, "r²SCAN": 100.98, "PBEsol": 101.09}, "standard_deviation_of_their_initial_state_shifts_in_PBEsol_eV": 0.3, "slope_of_the_layer's_initial_state_shifts_along_z_in_PBEsol_eV_per_nm": 0.0, "part of the line that is screening by the other layers, in the continuum model, eV": 0.04}, {"line": "N 1s", "layer": "amorphous Si₃N₄", "inner_atoms": 42, "of_which_a_hole_counts_in_the_mean": 3, "shift_eV": "the zero", "N 1s binding energy from the valence edge of amorphous Si₃N₄, eV": {"HSE06": 395.91, "r²SCAN": 396.47, "PBEsol": 396.85}, "standard_deviation_of_their_initial_state_shifts_in_PBEsol_eV": 0.38, "slope_of_the_layer's_initial_state_shifts_along_z_in_PBEsol_eV_per_nm": 0.0, "part of the line that is screening by the other layers, in the continuum model, eV": 0.05}, {"line": "Si 2p", "layer": "amorphous SiO₂", "inner_atoms": 17, "of_which_a_hole_counts_in_the_mean": 3, "shift_eV": {"r²SCAN": 1.61, "PBEsol": 1.51}, "Si 2p binding energy from the valence edge of amorphous Si₃N₄, eV": {"HSE06": 101.99, "r²SCAN": 102.59, "PBEsol": 102.6}, "standard_deviation_of_their_initial_state_shifts_in_PBEsol_eV": 0.21, "slope_of_the_layer's_initial_state_shifts_along_z_in_PBEsol_eV_per_nm": 0.02, "part of the line that is screening by the other layers, in the continuum model, eV": -0.1}], "the_same_atoms_in_the_clean_stack": [{"atom": "N28", "place": "2.9 Å into the amorphous Si₃N₄ from interface 1", "bonds_angstrom": {"Si111": 1.715, "Si94": 1.715, "Si128": 1.751}, "bond_angles_degrees": [89, 121, 130], "iao_charge": -1.13, "N 1s shift, eV": {"HSE06": -0.09, "r²SCAN": -0.09, "PBEsol": -0.08}, "parts_of_PBEsol's_shift_eV": {"initial_state": -0.24, "final_state": 0.16}}, {"atom": "Si188", "place": "2.4 Å into the amorphous Si₃N₄ from interface 1", "bonds_angstrom": {"N62": 1.694, "N61": 1.761, "N73": 1.84, "N23": 1.896}, "iao_charge": 1.48, "Si 2p shift, eV": {"HSE06": 1.01, "r²SCAN": 0.95, "PBEsol": 0.88}, "parts_of_PBEsol's_shift_eV": {"initial_state": 0.99, "final_state": -0.11}}], "with_the_defect": [{"charge": "+2", "net_spin_moment_mu_B": 0, "place": "1.4 Å into the amorphous Si₃N₄ from interface 1", "new_bonds_angstrom": {"N28–N33": 1.49, "N28–Al265": 1.97, "N42–Al265": 1.89, "N61–Al265": 2.05, "N82–Al265": 1.77}, "atoms_with_a_hole": [{"atom": "Al265", "which": "added", "place": "1.4 Å into the amorphous Si₃N₄ from interface 1", "bonds_angstrom": {"N82": 1.774, "N42": 1.893, "N28": 1.972, "N61": 2.049}, "iao_charge": 1.17, "Al 2p binding energy from the valence edge of amorphous Si₃N₄, eV": {"HSE06": 75.02, "r²SCAN": 75.55, "PBEsol": 75.7}}, {"atom": "N28", "which": "bonded to the added Al", "place": "2.7 Å into the amorphous Si₃N₄ from interface 1", "bonds_angstrom": {"N33": 1.494, "Si128": 1.813, "Si111": 1.88, "Al265": 1.972}, "iao_charge": -0.69, "N 1s shift, eV": {"HSE06": 3.71, "r²SCAN": 3.63, "PBEsol": 3.5}, "parts_of_PBEsol's_shift_eV": {"initial_state": 3.6, "final_state": -0.1}, "change_eV": {"HSE06": 3.8, "r²SCAN": 3.72, "PBEsol": 3.59}, "parts_of_PBEsol's_change_eV": {"final_state": -0.25}}, {"atom": "Si188", "which": "3.3 Å from the defect's centre", "place": "2.4 Å into the amorphous Si₃N₄ from interface 1", "bonds_angstrom": {"N62": 1.674, "N73": 1.822, "N23": 1.851, "N61": 1.899}, "iao_charge": 1.45, "Si 2p shift, eV": {"HSE06": 2.37, "r²SCAN": 2.27}, "change_eV": {"HSE06": 1.35, "r²SCAN": 1.32}}], "near_atoms_angstrom": {"Al265": [0.0, 0.0, 0.0], "N82": [-0.65, 1.09], "N42": [-1.44, 1.23, -0.1], "N28": [0.97, -1.17, -1.25], "N61": [1.75, 1.06, -0.06], "H83": [-0.51, -2.14, 0.62], "Si128": [2.52, -0.32, -0.86], "N33": [1.09, -2.6, -0.81], "Si125": [-2.82, 0.42, 0.7], "O196": [-3.1, -0.73, -0.45], "Si144": [-2.22, 1.73, -1.67], "Si110": [-1.81, -1.47], "Si113": [-1.15, 3.07, 0.18], "Si102": [1.22, 1.46], "Si188": [1.68, 2.72, -0.97], "O220": [2.42, -0.01, 2.4], "Si111": [1.41, -0.89, -3.06]}, "PBEsol's initial-state changes of the near atoms' lines, with no hole, eV": {"N82 1s": 0.43, "N42 1s": 2.6, "N61 1s": 2.72, "N33 1s": 2.68, "Si125 2p": 1.51, "O196 1s": 1.09, "Si144 2p": 1.4, "Si110 2p": 0.63, "Si113 2p": 1.51, "Si102 2p": 1.45, "Si188 2p": 1.35, "O220 1s": 1.07, "Si111 2p": 1.64}}, {"charge": "0", "net_spin_moment_mu_B": 0, "place": "1.8 Å into the amorphous Si₃N₄ from interface 1", "new_bonds_angstrom": {"N28–Al265": 1.76, "N33–Al265": 1.81, "N82–Al265": 1.75}, "atoms_with_a_hole": [{"atom": "Al265", "which": "added", "place": "1.8 Å into the amorphous Si₃N₄ from interface 1", "bonds_angstrom": {"N82": 1.755, "N28": 1.763, "N33": 1.815}, "bond_angles_degrees": [100, 120, 120], "iao_charge": 1.26, "Al 2p binding energy from the valence edge of amorphous Si₃N₄, eV": {"HSE06": 73.28, "r²SCAN": 73.72}}, {"atom": "N28", "which": "bonded to the added Al", "place": "3.0 Å into the amorphous Si₃N₄ from interface 1", "bonds_angstrom": {"Si111": 1.691, "Si128": 1.752, "Al265": 1.763}, "bond_angles_degrees": [89, 112, 136], "iao_charge": -1.16, "N 1s shift, eV": {"HSE06": -0.45, "r²SCAN": -0.45, "PBEsol": -0.43}, "parts_of_PBEsol's_shift_eV": {"initial_state": -0.5, "final_state": 0.07}, "change_eV": {"HSE06": -0.36, "r²SCAN": -0.36, "PBEsol": -0.35}, "parts_of_PBEsol's_change_eV": {"initial_state": -0.26, "final_state": -0.09}}, {"atom": "Si188", "which": "4.9 Å from the defect's centre", "place": "2.4 Å into the amorphous Si₃N₄ from interface 1", "bonds_angstrom": {"N62": 1.694, "N61": 1.758, "N73": 1.843, "N23": 1.897}, "iao_charge": 1.48, "Si 2p shift, eV": {"HSE06": 1.01, "r²SCAN": 0.95, "PBEsol": 0.88}, "parts_of_PBEsol's_shift_eV": {"initial_state": 0.99, "final_state": -0.11}, "change_eV": {"HSE06": 0.0, "r²SCAN": -0.01, "PBEsol": 0.0}, "parts_of_PBEsol's_change_eV": {"initial_state": 0.0, "final_state": 0.0}}], "near_atoms_angstrom": {"Al265": [0.0, 0.0, 0.0], "N82": [-0.54, 0.6, 1.56], "N28": [0.83, 1.08, -1.12], "N33": [1.1, -1.44, -0.09], "H83": [-0.04, 1.46, 1.76], "Si109": [2.39, -1.06, 0.98], "Si128": [2.41, 1.56, -0.52], "Si151": [1.47, -1.88, -1.73], "O196": [-2.97, 1.07, -0.04], "Si111": [1.48, 0.96, -2.68], "Si110": [-1.73, 0.32], "N72": [3.26, 0.35, 0.42], "O229": [2.08, -0.77, 2.56], "N42": [-1.36, 3.1, 0.3], "O209": [-0.88, 2.03], "H89": [-0.53, -3.06, -1.64], "N27": [1.81, -0.7, -3.02], "Si188": [1.88, 4.5, -0.58]}, "PBEsol's initial-state changes of the near atoms' lines, with no hole, eV": {"N82 1s": -0.39, "N28 1s": -0.26, "N33 1s": -0.09, "Si109 2p": -0.03, "Si128 2p": -0.02, "Si151 2p": -0.06, "O196 1s": 0.22, "Si111 2p": -0.14, "Si110 2p": -0.21, "N72 1s": 0.02, "O229 1s": 0.0, "N42 1s": 0.02, "O209 1s": 0.02, "N27 1s": -0.01}}, {"charge": "−1", "net_spin_moment_mu_B": 1, "hirshfeld_spins_in_dft's_HSE06": {"Al265": 0.61}, "place": "2.1 Å into the amorphous Si₃N₄ from interface 1", "new_bonds_angstrom": {"N28–Al265": 1.86, "N33–Al265": 1.91, "N82–Al265": 1.84}, "atoms_with_a_hole": [{"atom": "Al265", "which": "added", "place": "2.1 Å into the amorphous Si₃N₄ from interface 1", "bonds_angstrom": {"N82": 1.84, "N28": 1.856, "N33": 1.91}, "bond_angles_degrees": [91, 105, 110], "iao_charge": 0.7, "Al 2p binding energy from the valence edge of amorphous Si₃N₄, eV": {"HSE06": 70.98, "r²SCAN": 71.6, "PBEsol": 72.04}}, {"atom": "N28", "which": "bonded to the added Al", "place": "2.9 Å into the amorphous Si₃N₄ from interface 1", "bonds_angstrom": {"Si111": 1.678, "Si128": 1.715, "Al265": 1.856}, "bond_angles_degrees": [90, 125, 128], "iao_charge": -1.15, "N 1s shift, eV": {"HSE06": -1.73, "r²SCAN": -1.71, "PBEsol": -1.61}, "parts_of_PBEsol's_shift_eV": {"initial_state": -1.62, "final_state": 0.01}, "change_eV": {"HSE06": -1.64, "r²SCAN": -1.62, "PBEsol": -1.53}, "parts_of_PBEsol's_change_eV": {"initial_state": -1.38, "final_state": -0.15}}, {"atom": "Si188", "which": "5.1 Å from the defect's centre", "place": "2.4 Å into the amorphous Si₃N₄ from interface 1", "bonds_angstrom": {"N62": 1.695, "N61": 1.749, "N73": 1.845, "N23": 1.903}, "iao_charge": 1.48}], "near_atoms_angstrom": {"Al265": [0.0, 0.0, 0.0], "N82": [-0.3, 0.73, 1.66], "N28": [1.12, 1.21, -0.86], "N33": [1.41, -1.29, 0.11], "H83": [0.33, 1.5, 1.85], "Si151": [1.76, -1.75, -1.49], "O196": [-2.72, 1.23, 0.21], "H89": [-0.44, -2.41, -1.75], "Si109": [-0.87, 1.19], "Si128": [2.65, 1.71, -0.27], "Si111": [1.75, 1.1, -2.41], "Si110": [-1.4, 0.48], "O209": [-2.38, -0.72], "N88": [0.46, -2.66], "N42": [-1.07, 3.28, 0.53], "N27": [2.11, -0.55, -2.79], "Si125": [-2.28, 2.39, 1.32], "Si188": [2.16, 4.66, -0.35]}, "PBEsol's initial-state changes of the near atoms' lines, with no hole, eV": {"N82 1s": -1.44, "N28 1s": -1.38, "N33 1s": -1.38, "Si151 2p": -0.84, "O196 1s": -0.47, "Si109 2p": -0.83, "Si128 2p": -0.81, "Si111 2p": -0.87, "Si110 2p": -0.95, "O209 1s": -0.63, "N88 1s": -0.67, "N42 1s": -0.52, "N27 1s": -0.67, "Si125 2p": -0.39}}, {"charge": "−3", "net_spin_moment_mu_B": 1, "hirshfeld_spins_in_dft's_HSE06": {"Al265": 0.61}, "place": "2.1 Å into the amorphous Si₃N₄ from interface 1", "new_bonds_angstrom": {"N28–Al265": 1.85, "N33–Al265": 1.91, "N82–Al265": 1.85}, "broken_bonds_angstrom": {"N23–Si188": 2.57}, "atoms_with_a_hole": [{"atom": "Al265", "which": "added", "place": "2.1 Å into the amorphous Si₃N₄ from interface 1", "bonds_angstrom": {"N28": 1.847, "N82": 1.848, "N33": 1.912}, "bond_angles_degrees": [92, 107, 110], "iao_charge": 0.68}, {"atom": "N28", "which": "bonded to the added Al", "place": "2.9 Å into the amorphous Si₃N₄ from interface 1", "bonds_angstrom": {"Si111": 1.671, "Si128": 1.725, "Al265": 1.847}, "bond_angles_degrees": [89, 125, 129], "iao_charge": -1.15, "parts_of_PBEsol's_shift_eV": {"final_state": 0.0}, "parts_of_PBEsol's_change_eV": {"final_state": -0.15}}, {"atom": "Si188", "which": "5.5 Å from the defect's centre", "place": "2.1 Å into the amorphous Si₃N₄ from interface 1", "bonds_angstrom": {"N62": 1.823, "N73": 1.89, "N61": 1.93}, "bond_angles_degrees": [96, 97, 110], "iao_charge": 0.65, "parts_of_PBEsol's_shift_eV": {"initial_state": -2.42, "final_state": -0.22}, "parts_of_PBEsol's_change_eV": {"initial_state": -3.41, "final_state": -0.11}}], "near_atoms_angstrom": {"Al265": [0.0, 0.0, 0.0], "N28": [1.12, 1.2, -0.85], "N82": [-0.32, 0.69, 1.68], "N33": [-1.31, 0.1], "H83": [0.26, 1.51, 1.84], "Si151": [1.77, -1.78, -1.49], "Si109": [2.61, -0.89, 1.18], "H89": [-0.42, -2.5, -1.73], "O196": [-2.82, 1.21, 0.29], "Si111": [1.08, -2.37], "Si128": [2.61, 1.8, -0.23], "Si110": [-1.45, 0.46, 2.88], "O209": [-2.43, -0.77, 2.34], "N88": [0.48, -2.7, -2.14], "N27": [2.12, -0.58, -2.78], "N42": [3.28, 0.62], "N72": [3.5, 0.54, 0.73], "Si188": [2.14, 5.07, 0.01]}}], "agreement_of_the_functionals_on_the_changes": {"margin": 0.1, "all methods": {"on_each_atom's_sign": {"agree": 6, "disagree": 0, "too_close_to_tell": 1}, "on_each_pair's_order": {"agree": 21, "disagree": 0}}, "r²SCAN against HSE06": {"on_each_atom's_sign": {"agree": 6, "disagree": 0, "too_close_to_tell": 1}, "on_each_pair's_order": {"agree": 21, "disagree": 0}, "mean_difference": -0.00143, "mean_absolute_difference_as_percent_of_the_mean_size": 1.7, "mean_absolute_difference_in_changes_between_atoms_as_percent_of_their_mean_size": 1.7}, "PBEsol against HSE06": {"on_each_atom's_sign": {"agree": 5, "disagree": 0, "too_close_to_tell": 1}, "on_each_pair's_order": {"agree": 15, "disagree": 0}, "mean_difference": 0.0733, "mean_absolute_difference_as_percent_of_the_mean_size": 7.0, "mean_absolute_difference_in_changes_between_atoms_as_percent_of_their_mean_size": 7.3}}, "median minutes for one hole on 32 CPUs, with each functional starting from the last one's orbitals": {"PBEsol": 3.8, "r²SCAN": 4.3, "HSE06": 18.9}, "run_times": ["single points of the ground state in VASP, in PBEsol, then r²SCAN, then HSE06, 5 runs (263 to 264 atoms): 1,288 to 3,732 s each on 32 vCPUs (AMD EPYC, Intel Xeon).", "single points with a core hole in VASP, in PBEsol, then r²SCAN, then HSE06, 23 runs (263 to 264 atoms): 1,031 to 18,361 s each on 32 vCPUs (AMD EPYC, Intel Xeon).", "single points with a core hole and no empty bands in VASP, from PBEsol's ground state, in PBEsol, then r²SCAN (263 atoms): 740 s on 32 vCPUs (AMD EPYC).", "single points with a core hole in VASP, in PBEsol, then r²SCAN, 3 runs (263 atoms): 593 to 1,149 s each on 32 vCPUs (AMD EPYC, Intel Xeon).", "single points with a core hole and no empty bands in VASP, from PBEsol's ground state, in PBEsol (263 atoms): 640 s on 32 vCPUs (AMD EPYC)."]}